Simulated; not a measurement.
{"formula": "Pt3Ge", "space_group": "C2/m", "property": "surface energy and work function", "of": {"face": "(0 0 1)", "terminations": ["Pt, with 2 Pt at 0.46 Å beneath it as cut", "Ge, with 2 Pt at 0.23 Å beneath it as cut"]}, "method": {"name": "r²SCAN on a slab", "program": "dft", "known_error": "In our r²SCAN tests, work functions were 0.2 eV too low on average and up to 0.7 (37 faces of 16 crystals), and five elements' mean surface energies within 21% of measurement; compounds' are untested."}, "notes": ["The surface stress is rough: in our test on one face of a metal, it went from 0.8 to 1.9 N/m with the mesh and the thickness.", "The cut breaks 25.8 Pt–Pt (2.80 to 2.88 Å) and 22.6 Pt–Ge (2.43 to 3.06 Å) bonds per nm², for the two new faces together.", "The slab's two sides differ, so its energy and stress are their means, and any pair of numbers is in the order of the terminations.", "The slab is bare and stoichiometric. A learned potential (PET-OMat) chose its cut and starting positions, from which r²SCAN relaxed it, with its middle held. A reconstruction may have been missed, and no other thickness was tried.", "The values leave out spin–orbit coupling."], "caution": "Some of these results are doubtful; see the notes after them.", "structure": {"cell": {"a": 7.864, "b": 7.893, "c": 5.478, "beta": 133.67}, "sites": [["Pt", "4g", 0, 0.1946, 0], ["Pt", "4h", 0, 0.2675, 0.5], ["Pt", "4i", 0.2789, 0, 0.6147], ["Ge", "4i", 0.2775, 0, 0.0572]], "relaxed_in": "r²SCAN", "starting_structure": "a calculated one from the Alexandria database", "slab": {"atoms": 48, "thickness_A": 11.9, "surface_cell": {"a": 7.89, "b": 7.86, "gamma": 90.0}}}, "values": {"mean_surface_energy_J_per_m2": 1.7, "work_function_eV": [5.46, 4.93], "mean_tensile_surface_stress_averaged_over_directions_N_per_m": 2.8, "outer_atoms_move_out_from_slab_middle_A": [{"Pt": -0.27}, {"Ge": -0.04}]}, "ground_state": {"method": "r²SCAN", "program": "dft", "energy_above_hull_meV_per_atom": 3, "magnetic_order": "none"}, "notes_on_the_results": {"notes": ["Relaxing doubles the face's cell.", "Another cut of this face gives 1.72 J/m².", "Another cut of this face, which the learned potential puts about as low or lower, wasn't calculated to the end or failed a check.", "The remaining notes are on the crystal's structure and ground state.", "Spin–orbit coupling takes the ground state's density of states at the Fermi level from 0.18 to 0.13 per eV per atom."]}, "run_times": {"this_property": ["The learned potential PET-OMat, first guess at the structure, which DFT may not use (8 atoms): 9 s on 4 vCPUs (AMD EPYC).", "The learned potential PET-OMat, screening and relaxations of candidate slabs, 3 runs (at most 112 atoms): from 35 s (1 face) to 3.1 min (12 faces) on 16 vCPUs, summing to 4.8 min.", "r²SCAN relaxation in a fixed cell, 7 runs (cell with vacuum): from 38 s (24 atoms, 49 k-points, 5 steps) to 3.4 min (48 atoms, 25 k-points, 15 steps) on 16 vCPUs (AMD EPYC), summing to 8.7 min.", "r²SCAN single point, 10 runs: from 24 s (8 atoms, 1,500 k-points) to 78 s (48 atoms, 49 k-points, cell with vacuum) on 16 vCPUs, summing to 8.1 min.", "Together these used 5.8 vCPU-hours.", "These runs were for 7 cuts of its faces together."]}}